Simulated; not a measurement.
{"formula": "Y2RhAu", "space_group": "P4/mmm", "property": "optical response and colour of a metal", "method": {"name": "r²SCAN", "program": "dft", "known_error": "In our tests on 21 metals, its reflectance near 633 nm missed the measured one by 4 percentage points in the median, but by 19 to 28 in copper, TiN and AuAl₂, and in an earlier test by 38 in VN."}, "notes": ["The spectrum is that of independent particles, without local fields or spin–orbit coupling. The free electrons' damping isn't calculated, but taken as 0.1 eV. The transitions between bands are smeared by 0.1 eV, and their lifetimes, which would smooth peaks and dips, are left out.", "A reflectance is a flat surface's at normal incidence, and the colour is that of its mirror reflection in daylight. They and ε are means over polarisations. The film is free-standing and has that mean ε, and the sunlight is AM1.5G. The sphere is far smaller than the wavelength, and a value for a range is a mean over photon energy.", "r²SCAN puts the filled d bands of Au too high, so any transitions from them begin too low, in a true metal by some tenths of an eV.", "The lowest plasmon is taken as the first energy at which ε₁ rises through zero with an ε₂ under 2, or under 5 if that zero is sharp. The strongest peak of energy loss can lie far higher. Over 8 eV ε₁ often grazes zero, so the plasmon can be many eV wide, and another zero could have counted. Its energy hasn't been tested against measurement."], "values": {"unscreened_plasma_energy_of_free_electrons_eV": 6.06, "polarisation_of_plasmon_and_onset": "none, as they are those of the mean ε", "lowest_plasmon_eV": 11.3, "interband_onset_eV": null, "reflectance_percent": {"450 nm": 33, "550 nm": 41, "633 nm": 48, "650 nm": 53}, "permittivity_at_633_nm": {"ε1": -3.7, "ε2": 7.1}, "interband_ε2": {"0.5 eV": 26, "0.75 eV": 28, "1 eV": 18, "1.25 eV": 8.7, "1.5 eV": 9.0, "2 eV": 6.5, "3 eV": 7.3, "5 eV": 9.3}, "plasmonic_quality_−ε1/ε2_at_633_nm": 0.53, "colour_CIELAB": {"L*": 71, "a*": -1, "b*": 9, "C*": 9}, "sunlight_absorbed_by_an_opaque_piece_percent": 39, "daylight_through_a_10_nm_film_percent": 48, "width_of_hyperbolic_range_eV": 0.0, "absorption_of_a_small_sphere_in_water_um2_per_um3": {"400 to 700 nm": 28, "700 to 1350 nm": 7.4}, "mean_interband_ε2_from_800_to_2500_nm": 17}, "structure": {"cell": {"a": 3.481, "c": 7.103}, "sites": [["Y", "2g", 0, 0, 0.2368], ["Rh", "1c", 0.5, 0.5, 0], ["Au", "1d", 0.5, 0.5, 0.5]], "relaxed_in": "r²SCAN", "starting_structure": "a calculated one from the Alexandria database"}, "ground_state": {"method": "r²SCAN", "program": "dft", "energy_above_hull_meV_per_atom": 28, "magnetic_order": "none"}, "notes_on_the_results": {"notes": ["The free electrons' plasma energy is 6.06 eV (6.1 across c and 6.0 along c). The mean ε₁ first rises through zero at 2.48 eV, but with an ε₂ of 7.5 that is too damped to count as a plasmon. The lowest zero that is sharp, or has little loss, is the plasmon at 11.30 eV.", "Up to 8 eV, the mean ε₂ of the transitions between bands has a local peak of 12 at 4.5 eV. It is already over 1 at 0.3 eV, the lowest energy that is looked at, so no onset is given. A clear window, in which it stays under 1 just above the plasmon, is looked for only where the plasmon lies under 5 eV.", "At 633 nm, by axis, ε is −2.0 + 5.5i across c and −7.3 + 10i along c. Depending on the polarisation, it reflects 42% across c and 61% along c, a contrast of 19 points.", "Between 0.5 and 5 eV, a small sphere of it in water absorbs with its most prominent peak at 2.56 eV, where its cross-section for each volume is 32 μm² per μm³ and ε is −1.9 + 5.2i for the polarisation that absorbs most. By 5 eV that cross-section has risen further, to 51. The sphere's plasmon needs ε₁ near −3.5 and a small ε₂.", "From 2.07 eV to 2.71 eV, ε₁ is negative for one polarisation and positive for another, and that is the widest of several such stretches. But to count as hyperbolic it has to be larger in size than ε₂ in both, and no such range is 0.05 eV wide. Within that stretch it comes nearest at 2.63 eV, where ε is 1.7 + 8.3i across c and −1.0 + 5.0i along c."]}, "run_times": {"this_property": ["r²SCAN single point with independent-particle optics (4 atoms, 648 k-points, 324-point k-mesh for the optics, 73 bands, k·p interpolation between the k-points): 24 s on 4 vCPUs (AMD EPYC)."]}}